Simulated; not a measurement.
{"formula": "La5Bi3", "space_group": "P6_3/mcm", "property": "vacancy", "of": {"defect": "Bi vacancy", "charge": 0}, "method": {"name": "r²SCAN+rVV10 supercell, relaxed in a fixed cell", "program": "dft", "known_error": "In 25 pure metals the vacancy's energy was 0.3 eV from the measured one on average and up to 1.1 eV off; no alloy or metallic compound was checked, and of magnetic compounds only two oxides, whose O vacancies were 0.3 and 0.9 eV too high."}, "notes": ["The values leave out spin–orbit coupling."], "caution": "The crystal's structure or ground state is in some doubt; see the notes after the results.", "structure": {"cell": {"a": 9.688, "c": 6.7}, "sites": [["La", "4d", "1/3", "2/3", 0], ["La", "6g", 0.2522, 0, 0.25], ["Bi", "6g", 0.6156, 0, 0.25]], "relaxed_in": "r²SCAN+rVV10", "starting_structure": "a calculated one from the Materials Project"}, "values": {"formation_energy_with_its_atom_put_in_its_element_eV": null, "element_as": null, "change_of_net_moment_muB": null}, "ground_state": {"method": "r²SCAN+rVV10", "program": "dft", "energy_above_hull_meV_per_atom": 12, "magnetic_order": "ferromagnetic", "kind_of_order_is_decided_in_this_method": false}, "notes_on_the_results": {"notes": ["Its energy isn't settled. On one site it lies lower with no atom moved than in any relaxation that finished, so its lowest form wasn't found. It changes the moments of atoms over 5.9 Å away by up to 0.5 μB, so the supercell has left the crystal's magnetic state. In a supercell of 48 atoms that repeats every 9.7 Å, the calculation gave 3.97 eV for the vacancy, against rhombohedral Bi (space group R-3m). The cell's net moment changed by −5.81 μB. A lone vacancy's energy in this crystal may be very different, so nothing here counts as a value. A learned potential (PET-OMat) gave DFT its first guess.", "The remaining notes are on the crystal's structure and ground state.", "Learned potentials relaxed some other structures of this formula and put them higher, and DFT didn't calculate them, so one may still be lower.", "The magnetic order is undecided, since the lowest states are too close to rank with confidence. DFT often gives a metal weak moments that the real one lacks, so this one's may not be real."]}, "run_times": {"this_property": ["The learned potential PET-OMat, relaxations of a supercell with a vacancy (47 atoms, 1 defect position): 20 s on 16 vCPUs (AMD EPYC).", "r²SCAN+rVV10 relaxation in a fixed cell, 4 runs (18 k-points, spin-polarised): from 2.1 min (48 atoms, 4 steps) to 6.2 min (47 atoms, 5 steps) on 16 vCPUs, summing to 16 min.", "r²SCAN+rVV10 single point, 3 runs (spin-polarised): from 90 s (16 atoms, 324 k-points) to 24 min (47 atoms, 108 k-points) on 16 vCPUs (Intel Xeon), summing to 31 min.", "r²SCAN+rVV10 single point, 2 runs (16 atoms, 54 k-points, spin-polarised): 90 s to 2.1 min each on 4 vCPUs (Intel Xeon).", "Together these used 13 vCPU-hours.", "Its runs, timed or not, include those on the perfect crystal, but not any shared ones behind its element's energy."]}}